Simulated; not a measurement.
{"formula": "Bi2O3", "space_group": "P-42_1c", "property": "point defect", "of": {"defect": "interstitial O"}, "method": {"name": "DD-RSH-CAM supercell at one k-point, with the atoms held where r²SCAN left them after a search in PBEsol, and corrected for its size", "program": "VASP 6.6.1, with our DFT code for the band gap and the permittivities, and pydefect 0.10.1 for the correction", "known_error": "This sort of defect wasn't checked systematically, but donors' levels deeper than 0.1 eV were 0.4 eV from measured ones on average, and anion vacancies' 0.2 eV."}, "notes": ["Charges from +2 to −2 were calculated, in a supercell of 60 atoms whose images lie 9.7 Å apart. There, at one mean-value k-point, away from Γ, VASP relaxed 21 defect structures with PBEsol, and then, with r²SCAN, the best at each charge that the defect held. A relaxation stops, often at its first step in the second functional, once it is predicted to gain under 4 meV more in the first or 8 meV in the second, and that gain is counted. One that runs out of steps may have up to 50 meV left. The size correction (after Kumagai and Oba) uses a static permittivity of 19 to 42 by axis.", "VASP then ran DD-RSH-CAM on four of the defect's structures and on the perfect cell, with the atoms held. Those are the states that were stable in r²SCAN or might become so, and the hybrid hasn't tested any other charge. The valence-band top is the perfect cell's highest level, moved by r²SCAN's step from its k-point to the true top, and the gap of 3.3 eV is DD-RSH-CAM's by our DFT code. These values leave out spin–orbit coupling, which narrows the ground state's gap by 0.17 eV. DD-RSH-CAM's share of exact exchange falls from 100% at short range to 18% at long range, which is the inverse of the crystal's electronic permittivity, and is half way between at 0.4 Å.", "Only its likeliest places were calculated, so a lower one may have been missed. Only the nearest neighbours are listed, so longer bonds may be left out.", "In our tests on nine oxides of Zn, Cd or main-group metals, DD-RSH-CAM's gap was always wider than the measured one, by 0.7 eV on average. So this gap may be too wide, and levels may lie nearer one edge or both than is given.", "The remaining notes are on the crystal's structure and ground state.", "A real form can lie above another if it is made at high pressure or temperature. DFT can also misrank two forms, as r²SCAN puts rutile above anatase, and hcp Co above bcc.", "With spin–orbit coupling a gap in r²SCAN is usually too narrow, so it needn't be nearer the real one than the gap without."], "caution": "Some of these results are doubtful; see the notes after them.", "structure": {"cell": {"a": 7.851, "c": 5.637}, "sites": [["Bi", "8e", 0.0271, 0.2586, 0.243], ["O", "4d", 0, 0.5, 0.4018], ["O", "8e", 0.1794, 0.2111, 0.5467]], "relaxed_in": "r²SCAN", "starting_structure": "a measured one from the Crystallography Open Database"}, "values": {"host_band_gap_eV": 3.27, "stable_charges": null, "transition_levels": [{"charges": "+2/0", "above_valence_band_eV": null, "below_conduction_band_eV": null}, {"charges": "0/-2", "above_valence_band_eV": null, "below_conduction_band_eV": null}]}, "ground_state": {"method": "r²SCAN", "program": "our DFT code", "energy_above_hull_meV_per_atom": 8, "magnetic_order": "none"}, "notes_on_the_results": {"notes": ["The study in r²SCAN has these doubts. At a charge of +2, but for the move of the valence-band top to HSE06's, holes are bound hardly more deeply than in the perfect crystal, if at all, and may lie on the host. So that charge isn't counted. Whether a charge more positive than 0 is stable isn't known, since that turns on an energy that this method can't give. The hybrid ran only on its structures, so a level beside a charge of +2 isn't settled here either.", "As the Fermi level rises through the gap, the defect's charge seems to go from +2 to 0, then −2. (+2/0) isn't settled, and came out 1.17 eV above the valence-band top and 2.11 eV below the conduction-band bottom. It takes more than one electron at once (negative U), and there the charge +1 lies 0.37 eV higher. (0/−2) isn't settled: at a charge of −1, the search for a trapped hole found only one that has at most a quarter of its orbital on any one atom, and whose depth this method can't give. Such a carrier can still be a small polaron that one atom shares with its neighbours. By r²SCAN or r²SCAN+rVV10, with the self-interaction taken out, most that we examined had over two thirds of their orbital on seven atoms. Whatever that state's energy, the charges 0 and −2 cross 1.93 eV above the valence-band top and 1.34 eV below the conduction-band bottom. The charge of 0 may not be stable at all, since the state at a charge of −1 may lie lower.", "Counting from the valence-band top, the study from r²SCAN's energies, in HSE06's gap of 2.7 eV, has (+2/0) at 0.93 eV; (0/−2) unsettled at 1.46 eV. That puts (+2/0) 1.74 eV below HSE06's conduction-band bottom. Not all of that study's levels are settled.", "At a charge of −2, it has 4 Bi at 2.38 to 2.43 Å. At a charge of 0, it has 2 Bi at 2.06 to 2.47 Å. At a charge of +2, it has 2 Bi at 2.18 to 2.23 Å, and one O atom has moved 0.7 Å towards it.", "At a charge of 0, DD-RSH-CAM leaves a force of 0.9 eV/Å, net of any in the perfect cell, on an atom, so that state might gain up to some tenths of an eV by relaxing.", "At a charge of +2 at least one starting structure didn't settle, or rearranged the whole cell, and is left out.", "The remaining notes are on the crystal's structure and ground state.", "The crystal lies 8 meV per atom above another structure of this formula, a measured one (COD 1526458) in space group P2_1/c.", "Without spin–orbit coupling, a wide gap in r²SCAN of an oxide of Bi is typically within about 10% of the measured edge of absorption."]}, "run_times": {"this_property": ["Our DFT code, r²SCAN DFPT permittivity and Born charges with their ground state (20 atoms, 48 k-points, further k-points of its own for the field's response): 30 s on 16 vCPUs (AMD EPYC).", "Our DFT code, RPA@r²SCAN dielectric matrix at one q-point with its ground state (20 atoms, 2 k-points, 1,449 empty bands, 150 eV screening cutoff): 38 s on 16 vCPUs (AMD EPYC).", "Our DFT code, DD-RSH-CAM single point (20 atoms, 36 k-points): 94 s on 16 vCPUs (AMD EPYC).", "Our DFT code, r²SCAN single point (20 atoms, 24 k-points): 14 s on 4 vCPUs (AMD EPYC).", "Our DFT code, HSE06 single point (20 atoms, 36 k-points): 66 s on 16 vCPUs (AMD EPYC).", "Our DFT code, r²SCAN single point with band energies (20 atoms, 54 k-points, bands at 4 k-points): 16 s on 4 vCPUs (AMD EPYC).", "Our DFT code, r²SCAN DFPT Γ-point phonons, permittivity and Born charges with their ground state (20 atoms, 48 k-points, further k-points of its own for the field's response): 80 s on 16 vCPUs (AMD EPYC).", "pydefect, finite-size charge corrections, 30 runs: 2 to 6 s each on 4 vCPUs, summing to 74 s.", "Its runs, timed or not, include those on the perfect crystal, and the semilocal search for the defect's structures."]}}